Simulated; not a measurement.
{"formula": "Cu3VTe4", "space_group": "P-43m", "property": "second-order optical susceptibility", "method": {"name": "r²SCAN perturbation theory to third order, for the electrons at low frequency with the ions held, on the structure from r²SCAN+rVV10", "program": "The DFT code, with our own scripts for the figures over directions", "known_error": "In our tests on CdTe, ZnGeP₂, GaAs and ZnO, whose gaps in r²SCAN are under 1.5 eV, the largest entries were 1.2, 1.2, 1.35 and 3.2 times those measured with infrared light (ZnO's by Zu et al., arXiv:2304.14532), and a smaller entry was far rougher."}, "notes": ["The response has local fields but no excitons, and keeps r²SCAN's own gap, which is about 0.7 eV on its k-mesh, though a mesh can miss the band edges.", "d is half of χ⁽²⁾, in Voigt's notation with x, y and z along a, b and c. Symmetry, and Kleinman's at low frequency, gives the entries that aren't listed, and all change sign in the inverted crystal.", "A powder's d is Kurtz and Perry's root mean square over orientations, which ignores phase matching. The largest d is a size, without its sign.", "Copper's filled 3d levels lie too high in r²SCAN, which often makes the gap far too narrow, so the electrons' response may be several times too large.", "A direction in square brackets is a lattice vector's.", "The values leave out spin–orbit coupling.", "The remaining notes are on the crystal's structure and ground state.", "r²SCAN+rVV10 puts Cu's and Ag's filled d levels too high, so such a compound's gap is typically 0.6 to 1.1 eV too narrow, and can close."], "structure": {"cell": {"a": 5.846}, "sites": [["Cu", "3c", 0, 0.5, 0.5], ["V", "1b", 0.5, 0.5, 0.5], ["Te", "4e", 0.2467, 0.2467, 0.2467]], "relaxed_in": "r²SCAN+rVV10", "starting_structure": "a calculated one from the Materials Project"}, "values": {"powder_d_pm_per_V": 26.0, "largest_d_with_pump_and_harmonic_polarised_alike_pm_per_V": 35.5, "light_polarised_for_that_d": "along [111]", "d_pm_per_V": {"d14": -30.8}, "refractive_index": 3.266, "miller_ratio_pm_per_V": 0.029}, "ground_state": {"method": "r²SCAN+rVV10", "program": "dft", "energy_above_hull_meV_per_atom": 0, "magnetic_order": "none"}, "notes_on_the_results": {"notes": ["Miller's ratio is the powder's d over the cube of the mean linear susceptibility. The run bounds its own numerical error at 0.15 pm/V in an entry of d."]}, "run_times": {"this_property": ["r²SCAN DFPT Raman tensors and χ⁽²⁾ with their ground state (8 atoms, 4×4×4 k-mesh, 7×7×7 k-mesh for the density and further k-points of its own for the field's response): 49 s on 16 vCPUs (AMD EPYC)."]}}